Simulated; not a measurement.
{"formula": "AgHg2F6", "space_group": "P4_2/mnm", "property": "electric field gradients and quadrupole couplings", "method": {"name": "r²SCAN", "program": "dft", "known_error": "These runs use the DFT code's usual PAW data, as the ground state did."}, "notes": ["The gradients are for atoms at rest. Vzz is the tensor's principal value of largest size. A coupling is the size of eQVzz/h, for the isotope's tabulated quadrupole moment Q (Stone, IAEA, INDC(NDS)-0833, 2021). A site's number counts its element's sites in the structure's order.", "Spin–orbit coupling is left out, which can move the gradients at and beside Hg. In our tests it moved some heavy elements' by next to nothing, and Bi's in Bi₂Se₃ by over half.", "We haven't compared a gradient at Hg with measurement, so the known error doesn't cover it.", "The gradients are those of the magnetic state, whose order, uneven filling of the orbitals or slight distortion can give a site a gradient or an asymmetry that the structure's symmetry forbids. Where it makes a site's atoms differ, the largest is given. An NQR line leaves out the hyperfine field of that order, which would split it.", "The remaining notes are on the crystal's structure and ground state.", "r²SCAN can choose the wrong magnetic order, or give one to a crystal that really has none."], "caution": "Some of these results are doubtful; see the notes after them.", "structure": {"cell": {"a": 4.974, "c": 11.551}, "sites": [["Ag", "2a", 0, 0, 0], ["Hg", "4e", 0, 0, 0.3343], ["F", "4f", 0.2911, 0.2911, 0], ["F", "8j", 0.3033, 0.3033, 0.3374]], "relaxed_in": "r²SCAN", "starting_structure": "a calculated one from the Alexandria database"}, "values": {"sites": {"Ag": {"Vzz_1e21_V_per_m2": 17.3, "asymmetry": 0.27}, "Hg": {"Vzz_1e21_V_per_m2": -24.8, "asymmetry": 0.77, "Vzz_axis": "at right angles to c (towards a neighbouring F)", "isotope": "201Hg", "quadrupole_coupling_size_MHz": 232, "highest_NQR_line_MHz": 127}, "F1": {"Vzz_1e21_V_per_m2": 12.2, "asymmetry": 0.71}, "F2": {"Vzz_1e21_V_per_m2": 10.6, "asymmetry": 0.84}}}, "ground_state": {"method": "r²SCAN", "program": "dft", "energy_above_hull_meV_per_atom": 56, "magnetic_order": "antiferromagnetic"}, "notes_on_the_results": {"notes": ["Where the asymmetry is near 1, Vzz's sign and axis say little.", "The remaining notes are on the crystal's structure and ground state.", "Without a U, the gap in r²SCAN of a compound with moments on an open d shell can be several times too narrow."]}, "run_times": {"this_property": ["r²SCAN single point with electric field gradients (36 atoms, 64 k-points, spin-polarised): 81 s on 4 vCPUs (Intel Xeon)."]}}